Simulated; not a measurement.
{"formula": "CaGaF5", "space_group": "C2/c", "property": "band gap under pressure", "method": {"name": "r²SCAN, from cells of slightly less and more volume with the shape and atoms relaxed, at 0 K", "program": "dft", "known_error": "In our tests of r²SCAN on nine mostly stiff crystals without moments, the gap's dE/d ln V was on average 1.0 eV from the measured one and its dE/dP 7 meV per GPa, though a soft crystal's error per GPa can be many times that."}, "notes": ["The remaining notes are on the crystal's structure and ground state.", "The gap of a halide in r²SCAN is typically 25 to 35% too narrow, by our tests."], "caution": "The crystal's structure or ground state is in some doubt; see the notes after the results.", "values": {"gap_slope_with_pressure_meV_per_GPa": 69.7, "gap_slope_with_log_volume_eV": -5.72, "least_direct_gap_slope_with_log_volume_eV": -5.72, "hydrostatic_bulk_modulus_GPa": 82.1}, "structure": {"cell": {"a": 8.915, "b": 6.408, "c": 7.56, "beta": 115.21}, "sites": [["Ca", "4e", 0, 0.4552, 0.25], ["Ga", "4a", 0, 0, 0], ["F", "4e", 0, 0.0739, 0.25], ["F", "8f", 0.0126, 0.2924, 0.9714], ["F", "8f", 0.2271, 0.0206, 0.6173]], "relaxed_in": "r²SCAN", "starting_structure": "a calculated one from the Open Quantum Materials Database"}, "ground_state": {"method": "r²SCAN", "program": "dft", "energy_above_hull_meV_per_atom": 0, "band_gap_eV": 6.97, "magnetic_order": "none"}, "notes_on_the_results": {"notes": ["With 2% less and more volume (steps of 0.02 in ln V), and the shape and atoms relaxed, the pressure changes by +1.70 and −1.59 GPa, which is a bulk modulus of 82.1 GPa. Each 1% of volume changes a by 0.26%, b by 0.37% and c by 0.35%, and the angles too.", "The r²SCAN gap changes by +114 meV when squeezed and by −114 meV when stretched, so dE/d ln V is −5.72 eV and dE/dP is 69.7 meV per GPa.", "The gap stays direct, so the least direct gap has nearly the same slope.", "The remaining notes are on the crystal's structure and ground state.", "The crystal's relaxation moved far from the starting structure."]}, "run_times": {"this_property": ["r²SCAN relaxation in a fixed cell, 7 runs (14 atoms, 245 k-points): from 5 s (1 step) to 23 s (4 steps) on 16 vCPUs, summing to 98 s.", "r²SCAN single point with band energies, 3 runs (14 atoms, bands at 61 k-points): from 19 s (60 k-points) to 19 s (48 k-points) on 4 vCPUs (Intel Xeon), summing to 57 s.", "Together these used 30 vCPU-minutes."]}}